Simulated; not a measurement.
{"series": "Scattering at the faces of Al5W (space group P6_322), flat and bare", "what_changes": "the face", "about": "These values are gathered from the members' own records, and the series may have further members that aren't given here. A pair of members is compared in the methods that have both. The methods disagree on it if two put it in opposite orders, each by more than any stated margin, and it's otherwise too close to tell if one is within that margin. Signs are counted likewise. A percentage is null where the mean size is within the margin. Agreement between methods doesn't show that they're right.", "quantities": [{"quantity": "drift_lost", "methods_and_checks": ["Plane-wave PAW DFT in the DFT code gave the probabilities with which the face reflects each Bloch state at the Fermi level of a half-infinite crystal into each other one. Boltzmann's equation then gave what that costs a current along the face, with the crystal's own band velocities and one mean free path for all states. Nothing is fitted. Each face is flat, and was relaxed in r²SCAN in its smallest repeat. All methods share those structures. Faces and their endings were chosen by their geometry, and not by their energies. drift_lost is 0 for a face that keeps every electron's velocity along it, and 1 for a diffuse one, and it passes 1 where electrons are turned back. One minus it is the specularity that gives a thick film the same resistivity under Fuchs' boundary condition on this crystal's own Fermi surface. That isn't the one that the free-electron formula would fit, nor the share that keeps its wavevector. The added resistivity times the thickness is for one such face on a film that is much thicker than the mean free path, and doesn't depend on that path. Both are means over the current's directions in the face, unless one is named. A point defect's cross-section is the rise in drift_lost over the flat bare face's, times the area for each defect. The atoms are frozen. Left out are roughness on scales beyond the cell, any conduction by surface states or by a covering layer itself, collisions while an electron lingers at the face, and a thin film's own quantised bands. This method missed its lab check. The main method differed from 14 measured rises in resistivity of thin single-crystal films, of 6 elemental metals, by a factor of 1.8 on average (all too low), with a guessed roughness or cover and the other face diffuse. In the one magnet it was over fourfold too low. It differed from 12 measured effects of covering or roughening a face by a factor of 2.0 on average, and on differences between one metal's covers did hardly better than predicting none. Nearly all of those measurements are from one laboratory. No compound has a firm check. Earlier calculations of scattering at faces missed too. For adsorbates in eight small cells, a cutoff of 570 eV, a thicker slab and a denser self-consistent mesh each moved drift_lost by at most 1.5%, four times the summed k-points by at most 3% (but one bare face's by 7%), and a deeper and finer relaxation by at most 6%. Cells 1.5 times as wide moved it by at most 3% for four rough faces and by +13% for an oxidised one, and raised four lone adsorbates' cross-sections by 0 to 23%. A smearing of 0.2 eV can itself change a face's reflections. Quantum wave packets, in tight-binding models fitted to DFT, were run on wide unrelaxed films 4 to 10 nm thick, with a lifetime of 15 fs. Their rise over the bulk's resistivity was the following multiple of this model's for the same finite film: 1.07 to 1.4 for rough Cu(111) and Cu(100), 1.4 to 1.6 for rough Rh(111), 1.6 to 2.4 for rough Mo(100), 0.8 to 0.9 for flat Cu(111), 1.2 to 1.3 for flat Rh(111), and 1.6 to 1.9 for flat Mo(100). On flat Cu(100) they gave a rise of 2 to 4%, where this model gives under 0.5%."], "members": [{"member": "Al5W(0001), ending in Al", "r²SCAN": 0.007, "PBEsol": 0.007, "LAK": 0.008, "PBEsol+SOC": 0.007}, {"member": "Al5W(10-10), ending in Al", "r²SCAN": 0.414, "PBEsol": 0.429, "LAK": 0.405, "PBEsol+SOC": 0.447}], "agreement": {"margin": 0.02, "all methods": {"on_each_member's_sign": {"agree": 1, "disagree": 0, "too_close_to_tell": 1}, "on_each_pair's_order": {"agree": 1, "disagree": 0}}, "PBEsol against r²SCAN": {"on_each_member's_sign": {"agree": 1, "disagree": 0, "too_close_to_tell": 1}, "on_each_pair's_order": {"agree": 1, "disagree": 0}, "mean_difference": 0.0075, "mean_absolute_difference_as_percent_of_the_mean_size": 3.6, "mean_absolute_difference_in_changes_between_members_as_percent_of_their_mean_size": 3.7}, "LAK against r²SCAN": {"on_each_member's_sign": {"agree": 1, "disagree": 0, "too_close_to_tell": 1}, "on_each_pair's_order": {"agree": 1, "disagree": 0}, "mean_difference": -0.004, "mean_absolute_difference_as_percent_of_the_mean_size": 2.4, "mean_absolute_difference_in_changes_between_members_as_percent_of_their_mean_size": 2.5}, "PBEsol+SOC against r²SCAN": {"on_each_member's_sign": {"agree": 1, "disagree": 0, "too_close_to_tell": 1}, "on_each_pair's_order": {"agree": 1, "disagree": 0}, "mean_difference": 0.0165, "mean_absolute_difference_as_percent_of_the_mean_size": 7.8, "mean_absolute_difference_in_changes_between_members_as_percent_of_their_mean_size": 8.1}}}, {"quantity": "one face's added resistivity times the film's thickness, in µΩ cm nm", "methods_and_checks": ["Plane-wave PAW DFT in the DFT code gave the probabilities with which the face reflects each Bloch state at the Fermi level of a half-infinite crystal into each other one. Boltzmann's equation then gave what that costs a current along the face, with the crystal's own band velocities and one mean free path for all states. Nothing is fitted. Each face is flat, and was relaxed in r²SCAN in its smallest repeat. All methods share those structures. Faces and their endings were chosen by their geometry, and not by their energies. drift_lost is 0 for a face that keeps every electron's velocity along it, and 1 for a diffuse one, and it passes 1 where electrons are turned back. One minus it is the specularity that gives a thick film the same resistivity under Fuchs' boundary condition on this crystal's own Fermi surface. That isn't the one that the free-electron formula would fit, nor the share that keeps its wavevector. The added resistivity times the thickness is for one such face on a film that is much thicker than the mean free path, and doesn't depend on that path. Both are means over the current's directions in the face, unless one is named. A point defect's cross-section is the rise in drift_lost over the flat bare face's, times the area for each defect. The atoms are frozen. Left out are roughness on scales beyond the cell, any conduction by surface states or by a covering layer itself, collisions while an electron lingers at the face, and a thin film's own quantised bands. This method missed its lab check. The main method differed from 14 measured rises in resistivity of thin single-crystal films, of 6 elemental metals, by a factor of 1.8 on average (all too low), with a guessed roughness or cover and the other face diffuse. In the one magnet it was over fourfold too low. It differed from 12 measured effects of covering or roughening a face by a factor of 2.0 on average, and on differences between one metal's covers did hardly better than predicting none. Nearly all of those measurements are from one laboratory. No compound has a firm check. Earlier calculations of scattering at faces missed too. For adsorbates in eight small cells, a cutoff of 570 eV, a thicker slab and a denser self-consistent mesh each moved drift_lost by at most 1.5%, four times the summed k-points by at most 3% (but one bare face's by 7%), and a deeper and finer relaxation by at most 6%. Cells 1.5 times as wide moved it by at most 3% for four rough faces and by +13% for an oxidised one, and raised four lone adsorbates' cross-sections by 0 to 23%. A smearing of 0.2 eV can itself change a face's reflections. Quantum wave packets, in tight-binding models fitted to DFT, were run on wide unrelaxed films 4 to 10 nm thick, with a lifetime of 15 fs. Their rise over the bulk's resistivity was the following multiple of this model's for the same finite film: 1.07 to 1.4 for rough Cu(111) and Cu(100), 1.4 to 1.6 for rough Rh(111), 1.6 to 2.4 for rough Mo(100), 0.8 to 0.9 for flat Cu(111), 1.2 to 1.3 for flat Rh(111), and 1.6 to 1.9 for flat Mo(100). On flat Cu(100) they gave a rise of 2 to 4%, where this model gives under 0.5%."], "members": [{"member": "Al5W(0001), ending in Al", "r²SCAN": 0.31, "PBEsol": 0.28, "LAK": 0.34, "PBEsol+SOC": 0.29}, {"member": "Al5W(10-10), ending in Al", "r²SCAN": 21.69, "PBEsol": 22.93, "LAK": 20.84, "PBEsol+SOC": 24.98}], "agreement": {"margin": 0.3, "all methods": {"on_each_member's_sign": {"agree": 1, "disagree": 0, "too_close_to_tell": 1}, "on_each_pair's_order": {"agree": 1, "disagree": 0}}, "PBEsol against r²SCAN": {"on_each_member's_sign": {"agree": 1, "disagree": 0, "too_close_to_tell": 1}, "on_each_pair's_order": {"agree": 1, "disagree": 0}, "mean_difference": 0.605, "mean_absolute_difference_as_percent_of_the_mean_size": 5.8, "mean_absolute_difference_in_changes_between_members_as_percent_of_their_mean_size": 5.9}, "LAK against r²SCAN": {"on_each_member's_sign": {"agree": 2, "disagree": 0}, "on_each_pair's_order": {"agree": 1, "disagree": 0}, "mean_difference": -0.41, "mean_absolute_difference_as_percent_of_the_mean_size": 4.0, "mean_absolute_difference_in_changes_between_members_as_percent_of_their_mean_size": 4.1}, "PBEsol+SOC against r²SCAN": {"on_each_member's_sign": {"agree": 1, "disagree": 0, "too_close_to_tell": 1}, "on_each_pair's_order": {"agree": 1, "disagree": 0}, "mean_difference": 1.63, "mean_absolute_difference_as_percent_of_the_mean_size": 15.0, "mean_absolute_difference_in_changes_between_members_as_percent_of_their_mean_size": 15.5}}}]}